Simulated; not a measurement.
{"formula": "La4MnOSe6", "space_group": "P6_3mc", "property": "piezoelectric response", "method": {"name": "r²SCAN, from the Berry phases and stresses of strained cells, the Born charges and the vibrations at Γ, at 0 K, with those charges from Berry phases, and with the electronic permittivity in HSE06, in its magnetic order", "program": "dft", "known_error": "In our tests of r²SCAN on three crystals like wurtzite, d₃₃ was 2 to 20% from the measured one, and a soft crystal's coefficients, or those whose electrons' and atoms' parts largely cancel, can be much further off; none of those tests was on a magnet."}, "notes": ["The coefficients are the independent ones of one domain, in Voigt's notation, with x along a and y in the plane of a and b. e is for a held strain, and d for a free crystal. Both change sign in the inverted crystal.", "The remaining notes are on the crystal's structure and ground state.", "r²SCAN can choose the wrong magnetic order, or give one to a crystal that really has none."], "caution": "Some of these results are doubtful; see the notes after them.", "structure": {"cell": {"a": 9.814, "c": 7.114}, "sites": [["La", "2b", "1/3", "2/3", 0], ["La", "6c", 0.1999, 0.8001, 0.4524], ["Mn", "2a", 0, 0, 0.2789], ["O", "2b", "1/3", "2/3", 0.3362], ["Se", "6c", 0.1247, 0.8753, 0.0552], ["Se", "6c", 0.47, 0.53, 0.7373]], "relaxed_in": "r²SCAN", "starting_structure": "a measured one from the Crystallography Open Database"}, "values": {"largest_longitudinal_e_C_per_m2": 0.58, "largest_longitudinal_d_pC_per_N": 7.8, "largest_shear_d_pC_per_N": 17.4, "size_of_hydrostatic_d_pC_per_N": 3.4, "largest_longitudinal_g_mV_m_per_N": 37.5, "largest_thickness_coupling_k2_percent": 1.5, "largest_shear_thickness_coupling_k2_percent": 3.8, "largest_clamped_film_e31f_C_per_m2": 0.4, "largest_harvesting_figure_GPa": 0.77, "e_C_per_m2": {"e15": -0.46, "e31": -0.06, "e33": -0.56}, "d_pC_per_N": {"d15": -17.4, "d31": 1.1, "d33": -5.7}, "elastic_constants_GPa": {"C11": 109, "C12": 52.3, "C13": 42.5, "C33": 116, "C44": 26.5}}, "ground_state": {"method": "r²SCAN", "program": "dft", "energy_above_hull_meV_per_atom": 5, "magnetic_order": "antiferromagnetic"}, "notes_on_the_results": {"notes": ["Those differ slightly, which adds to the error of any difference between the runs, and can by itself fail a check.", "Perturbation theory here doesn't take r²SCAN with spin, so the electronic permittivity, on which k² and g rest in part, is HSE06's. The field's k-mesh was a little too coarse. So HSE06's response is corrected by half of the change that PBEsol+U shows from that mesh to a converged one, since HSE06's electronic permittivity changed by about that share in our tests. Uncorrected, the mean electronic permittivity is 7.17. In our tests HSE06's electronic permittivity was 5% below the measured one in MnO, and 7 to 25% below PBEsol+U's in four oxides.", "The longitudinal e is largest in size along any direction 28° from c, at −0.58 C/m². Of that, +0.01 comes from the electrons with the atoms held, and −0.59 from the atoms' shifts, to which the vibration at 119 cm⁻¹ (67% Se and 24% Mn, by kinetic energy) gives −0.43.", "A plate's most nearly longitudinal thickness vibration has a coupling k² of up to 1.5%, with the plate's normal along any direction 34° from c. Along it, the static permittivity with the cell held is 22.6, and the stiffness against stretching is 107 GPa. A shear thickness vibration's k² is up to 3.8%, with the normal along any direction normal to c. Its motion is along (x, y, z) = (0.00, 0.00, 1.00) if the normal lies along x, with an e of 0.46 C/m² in size and a stiffness at zero field of 26.5 GPa. The static permittivity along that normal is 23.1.", "In a film that its substrate holds in the plane, the transverse coefficient e₃₁,f, which is the charge on its faces for a stretch in the plane, is up to 0.40 C/m² in size, with the film's normal along any direction 55° from c. With that normal, e₃₁,f is +0.40 C/m² for a stretch along (x, y, z) = (−0.57, 0.00, 0.82) if the normal lies between x and z, against +0.16 for one across that. Of the +0.40, +0.01 comes from the electrons with the atoms held, and +0.39 from the atoms' shifts, to which the vibration at 57 cm⁻¹ (63% La and 36% Se, by kinetic energy) gives +0.32. The harvesting figure e₃₁,f²/ε is up to 0.77 GPa, with the normal along any direction 55° from c, where the film's relative permittivity is 23.4.", "In size, the largest longitudinal d is 7.8 pC/N, along any direction 44° from c. The largest voltage coefficient g of a plate with electrodes on its faces, which is d over the free crystal's permittivity, both along its normal, is 37.5 mV m/N, along any direction 43° from c. The largest shear coefficient of any cut is 17.4 pC/N in size, with the field along any direction normal to c, and the shear in a plane that contains the field. The hydrostatic coefficient, which is the polarisation that an equal pressure on all sides gives, is 3.4 pC/N in size. For a field along the polar axis, in whichever sense gives the larger result, the least of the three principal strain coefficients is −1.1 pC/N.", "For comparison, the crystal was relaxed again and calculated wholly in PBEsol, with a U of 3.9 eV on Mn. Its volume there is 4.0% smaller. Its gap on the k-mesh is then 1.95 eV. That gives a largest longitudinal e of 0.42 C/m² and d of 5.1 pC/N. That relaxation, and any run in PBEsol with phonons or Berry phases, count in this record's times, but not in its values.", "The remaining notes are on the crystal's structure and ground state.", "Without a U, the gap in r²SCAN of a compound with moments on an open d shell can be several times too narrow."]}, "run_times": {"this_property": ["r²SCAN finite-difference Γ-point phonons with their ground state (24 atoms, 36 k-points, spin-polarised): 27 min on 16 vCPUs (AMD EPYC).", "r²SCAN single point with Berry-phase polarisation, 19 runs (24 atoms, 36 k-points, spin-polarised): 2.9 to 9.2 min each on 16 vCPUs (AMD EPYC), summing to 86 min.", "HSE06 single point (24 atoms, 12 k-points, spin-polarised): 2.6 min on 16 vCPUs (AMD EPYC).", "HSE06 DFPT permittivity and Born charges with their ground state (24 atoms, 12 k-points, spin-polarised): 30 min on 32 vCPUs (AMD EPYC).", "PBEsol+U single point (24 atoms, 36 k-points, spin-polarised): 79 s on 4 vCPUs (AMD EPYC).", "PBEsol+U single point, 2 runs (24 atoms, 96 k-points, spin-polarised): 23 to 40 s each on 16 vCPUs (AMD EPYC).", "PBEsol+U single point with band energies, 5 runs (24 atoms, 96 k-points, spin-polarised): from 69 s (bands at 21 k-points) to 2.4 min (bands at 75 k-points) on 16 vCPUs (AMD EPYC), summing to 9.4 min.", "PBEsol+U DFPT permittivity and Born charges with their ground state (24 atoms, 12 k-points, spin-polarised): 3.9 min on 16 vCPUs (AMD EPYC).", "PBEsol+U DFPT permittivity and Born charges with their ground state (24 atoms, 36 k-points, further k-points of its own for the field's response, spin-polarised): 3.6 min on 16 vCPUs (AMD EPYC).", "r²SCAN single point with Berry-phase polarisation, 4 runs (24 atoms, 36 k-points, spin-polarised): 32 to 57 s each on 16 vCPUs (AMD EPYC), summing to 3.0 min.", "r²SCAN single point with Berry-phase polarisation (24 atoms, 36 k-points, spin-polarised): 1.7 min on 4 vCPUs (AMD EPYC).", "PBEsol+U relaxation (24 atoms, 36 k-points, spin-polarised, 6 steps): 53 s on 16 vCPUs (AMD EPYC).", "PBEsol+U DFPT Γ-point phonons, permittivity and Born charges with their ground state (24 atoms, 36 k-points, further k-points of its own for the field's response, spin-polarised): 7.9 min on 16 vCPUs (AMD EPYC).", "PBEsol+U single point with Berry-phase polarisation, 3 runs (24 atoms, 36 k-points, spin-polarised): 64 to 67 s each on 4 vCPUs (AMD EPYC), summing to 3.3 min.", "PBEsol+U single point with Berry-phase polarisation, 2 runs (24 atoms, 36 k-points, spin-polarised): 35 to 39 s each on 16 vCPUs (AMD EPYC).", "Together these used 55 vCPU-hours."]}}